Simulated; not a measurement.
{"step": "CHCCHCH(O)CC* → CHCCHCHO* + C2*", "face": "Rh(100)", "about": "Part of a network of reactions for the thermal atomic layer deposition of Rh on itself. The slab was cut from the crystal at rev-vdW-DF2's lattice (a = 3.811 Å), and is 7.6 Å thick, with its lowest 60% of atoms held. In rev-vdW-DF2 its surface energy is 14% above that of the lowest face that was tried, (111). In rev-vdW-DF2's tests of this slab with Cl, CO and an adatom, a finer k-mesh than the energies' moved an energy of adsorption by up to 0.01 eV (0.6%), a wider cell (where the site was the same) by 0.007 eV (0.4%), and more held layers by 0.02 eV (1.1%), where the percentages are of those energies' mean size.", "method": "Plane-wave PAW DFT in our DFT code. rev-vdW-DF2 made the structures and vibrations, from starts that learned potentials proposed, and r²SCAN+rVV10, optB88-vdW and RPBE are single points on those structures. optB88-vdW is close kin to rev-vdW-DF2, so their agreement shows little, and RPBE has no dispersion, so it binds large fragments too weakly. A star marks what is adsorbed. Each fragment is alone in its cell on a clean face, where a film that grows is crowded and rough. Energies are electronic, with no zero-point energy unless they say so. The slab is Rh80, with its lowest 48 atoms held, in a cell of 1.16 nm² by 25 Å, with a dipole correction. Its k-mesh is 2×2 shifted for structures and 3×3 for energies, which are extrapolated from a Gaussian smearing of 0.2 eV. Each energy had a search for lower electronic states. rev-vdW-DF2's also tested for a magnet, and the other methods have spin only where it found one. Wavenumbers are with the slab held still, so by the reduced mass the stretch of a bond to one of its atoms is too low, by up to about half where that atom is much the lighter. Reactants and products are each at their lowest found, and apart, from runs that aren't among those timed here. Atoms count as bonded within 1.22 times the sum of their covalent radii plus 0.1 Å, and hollows of different stacking aren't told apart.", "search": "The learned potential PET-MAD began 18 scans and 40 guesses with the bonds half made, and refined the lowest, which it also tried at 24 other places. Another learned potential climbed from 32 copies of the lowest tops. DFT tried 2 of the lowest paths, and a lower one may exist. Moves between sites and conformers are taken to be faster than the step. One calculator jumped between all these structures, which is the likely cause of any warning on its trajectory's energy.", "known_errors": ["Against 15 barriers of small molecules on Ru, Rh, Ir and NiAl, derived from measurements (three are those of functionals that match molecular beams, one of them RPBE), the mean absolute error was 0.41 eV (46% of the mean size) in rev-vdW-DF2, 0.50 (55%) in r²SCAN+rVV10, 0.35 (39%) in optB88-vdW and 0.16 (18%) in RPBE. On average rev-vdW-DF2 put the 7 from the gas 0.56 eV (77%) too low, the 5 splittings on the surface 0.29 eV (31%) too low and the 3 recombinations 0.28 eV (22%) too high. In rev-vdW-DF2, 29 differences between them of over 0.2 eV (0.87 on average) were 58% off, and 86% had the right sign. So rev-vdW-DF2 missed our pass mark (0.2 eV and 25%, with differences under 50% off and 85% right in sign). RPBE met it. Trends between faces are barely tested. No measured case had a halogen, a precursor or a large ligand, or was on Mo or a silicide.", "A random 162 steps were searched again on PET-MAD alone, about three times as hard and from another seed. In rev-vdW-DF2 its top was over 0.1 eV lower (about 14% of a typical barrier) in 24, and that much higher in 11. Only 10 of the lower ones were converged saddles that lead to the products, and those were at most 0.5 eV lower.", "As a test of the program alone, VASP made r²SCAN+rVV10 single points on the same structures for 1099 steps of smaller fragments without spin. Its barriers differed from our DFT code's by a mean 0.004 eV (0.6% of their mean size), and by at most 0.03."], "outcome": "The top is a saddle that was converged on DFT's forces, with a negative curvature along its mode. DFT relaxations from its two sides gave the structures before and after it. Those could stop at 0.05 eV/Å, so either may be a shelf and no true minimum.", "top_above_the_reactants_eV": {"rev-vdW-DF2": 0.97, "r²SCAN+rVV10": 1.02, "optB88-vdW": 0.89, "RPBE": 0.81, "range": "0.21 eV, 23% of their mean size (0.13 eV without RPBE)"}, "reaction_energy_eV": {"rev-vdW-DF2": 0.1, "r²SCAN+rVV10": -0.03, "optB88-vdW": 0.05, "RPBE": 0.09, "range": "0.13 eV, of values near zero (0.13 eV without RPBE)", "signs": "too near zero to tell"}, "rates": {"about": "By transition-state theory, at kT/h over the highest in free energy of the top and the two sides, with no tunnelling, diffusion or count of equivalent paths. Where two fragments meet, a constant is per site, and is to be multiplied by both coverages. The adsorbate's atoms vibrate harmonically on a rigid slab, with imaginary modes and those under 50 cm⁻¹ raised to that, which understates the entropy of what is loosely bound.", "°C": [200, 300, 400], "forward": {"rev-vdW-DF2_zero_point_change_to_the_top_eV": -0.08, "rev-vdW-DF2_prefactor_over_the_top_at_300_°C_per_s": "3.6e+13", "log10_rate_constant_per_s": {"rev-vdW-DF2": [4.0, 5.8, 7.0], "r²SCAN+rVV10": [3.5, 5.3, 6.6], "optB88-vdW": [4.9, 6.5, 7.6], "RPBE": [5.7, 7.2, 8.2], "range": [2.2, 1.9, 1.6], "range_without_RPBE": [1.4, 1.2, 1.0]}}, "backward": {"rev-vdW-DF2_zero_point_change_to_the_top_eV": -0.02, "rev-vdW-DF2_prefactor_over_the_top_at_300_°C_per_s": "5.5e+12", "log10_rate_constant_per_s": {"rev-vdW-DF2": [3.7, 5.3, 6.4], "r²SCAN+rVV10": [1.7, 3.7, 5.1], "optB88-vdW": [4.0, 5.5, 6.6], "RPBE": [5.3, 6.6, 7.5], "range": [3.6, 2.9, 2.4], "range_without_RPBE": [2.3, 1.8, 1.5]}}}, "in_rev-vdW-DF2": {"apart": {"CHCCHCH(O)CC*": "C to 4 Rh; C to 2 Rh (×3); O to 2 Rh; C to 1 Rh", "CHCCHCHO*": "C to 2 Rh (×2); C to 1 Rh (×2); O to 2 Rh", "C2*": "C to 3 Rh (×2)"}, "along_the_path": {"before": {"eV_against_the_top_on_the_structures_mesh": -0.96, "parting_C2–C3_Å": 1.52, "bonded": "C to 4 Rh; C to 2 Rh (×3); O to 2 Rh; C to 1 Rh"}, "top": {"eV_against_the_top_on_the_structures_mesh": 0.0, "parting_C2–C3_Å": 2.59, "bonded": "C to 4 Rh; C to 2 Rh (×3); O to 1 Rh; C to 1 Rh"}, "after": {"eV_against_the_top_on_the_structures_mesh": -0.34, "parting_C2–C3_Å": 3.71, "bonded": "C to 2 Rh (×3); C to 4 Rh; C to 1 Rh (×2); O to 2 Rh"}}, "at_the_top": {"bonds_to_the_slab_Å": {"C1–Rh(s)": [2.0, 2.0, 2.39, 2.4], "C2–Rh(s)": [2.03, 2.1], "O5–Rh(s)": [2.1], "C6–Rh(s)": [2.14], "C8–Rh(s)": [2.04, 2.09], "C9–Rh(s)": [2.04, 2.07]}, "own_bonds_Å": {"C1–C2": 1.36, "C3–O5": 1.25, "C3–C6": 1.49, "C6–C8": 1.43, "C8–C9": 1.42}, "bader_charge_e": -1.1, "bader_charges_e": {"C1": -0.38, "C2": -0.29, "C3": 0.9, "O5": -1.07, "C6": -0.09, "C8": -0.17, "C9": -0.21}, "work_function_eV": {"clean": 5.37, "with_it": 4.9}, "d_band_centre_of_the_bonded_atoms_when_clean_eV": -1.69, "largest_move_of_a_slab_atom_Å": 0.2, "wavenumbers_cm-1": "36 157 174 219 285 295 319 354 377 391 404 418 433 473 568 607 698 788 836 931 1029 1059 1201 1270 1316 1375 1498 2933 2948 2974", "structure_Å": "C1 0.00 0.00 1.10; C2 1.27 0.08 1.58; C3 3.62 0.15 2.67; H4 3.22 0.23 3.70; O5 4.00 1.22 2.13; C6 3.98 -1.20 2.18; H7 4.74 -1.66 2.84; C8 3.11 -2.11 1.50; C9 3.01 -3.53 1.52; H10 3.00 -4.09 2.46; Rh(s) -1.06 1.35 0.08; Rh(s) -1.02 -1.38 0.09; Rh(s) 1.67 1.35 0.06; Rh(s) 1.70 -1.43 0.19; Rh(s) 4.43 1.36 0.08; Rh(s) 4.46 -1.34 0.11; Rh(s) 1.70 -4.09 0.06; Rh(s) 4.38 -4.07 0.06"}}, "doubts": ["Some of these results are doubtful; see the notes after them."], "notes_on_the_results": {"doubts": ["On a rigid slab the saddle has no imaginary mode, so its lowest one is left out of the rates."]}, "run_times": ["a search for a fragment's poses with the learned potential PET-MAD (90 atoms): 729 s on 16 vCPUs (AMD EPYC).", "a search for a step's saddles with the learned potential PET-MAD (90 atoms): 988 s on 16 vCPUs (AMD EPYC).", "rev-vdW-DF2 search for a saddle and its ends in our DFT code, with the learned potential PET-MAD choosing the steps (90 atoms): 1,921 s on 16 vCPUs (AMD EPYC).", "rev-vdW-DF2 relaxation of a slab in our DFT code (80 atoms): 67 s on 16 vCPUs (Intel Xeon).", "rev-vdW-DF2 single point on a slab in our DFT code, with a search for lower electronic states, 3 runs (80 to 90 atoms): 36 to 509 s each on 16 vCPUs (AMD EPYC).", "r²SCAN+rVV10 single point on a slab in our DFT code, with a search for lower electronic states, 2 runs (80 to 90 atoms): 157 to 408 s each on 16 vCPUs (AMD EPYC, Intel Xeon).", "optB88-vdW single point on a slab in our DFT code, with a search for lower electronic states, 2 runs (80 to 90 atoms): 74 to 129 s each on 16 vCPUs (AMD EPYC, Intel Xeon).", "RPBE single point on a slab in our DFT code, with a search for lower electronic states, 2 runs (80 to 90 atoms): 70 to 153 s each on 16 vCPUs (AMD EPYC, Intel Xeon).", "searches for saddles and their ends with a learned potential, and not DFT (90 atoms): 19 s on one shared H100.", "rev-vdW-DF2 force constants of an adsorbate by finite differences in our DFT code, 2 runs (90 atoms): 666 to 746 s each on 16 vCPUs (AMD EPYC)."]}